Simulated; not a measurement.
{"title": "H• breaking the last Ge–Si back bond of (*Si)GeH(OH)₂, from the Ge side, on Si(111), with one H on each top Si atom", "sort": "a radical's attack on the last back bond", "process": "chemical etching, by neutral molecules or atoms in a vacuum, with no ions, light or solvent", "equation": "(*Si)GeH(OH)₂ + H(g) → *Si• + GeH₂(OH)₂(g)", "notation": "A star marks an atom that is bound to the rest of the solid, a dot a dangling bond, and (g) one molecule or atom in the gas.", "surface": "Si(111), with one H on each top Si atom. In place of one H, a further Ge atom with H, OH and OH was bound to the surface.", "molecules": ["H, hydrogen atom"], "series": [{"series": "A radical breaks one of a surface atom's bonds (the etchant: H; the surface: Si(111), with one H on each top Si atom; the site: 1; the bond: to *Si (a back bond); the atom's bonds to the solid: 1; the atom that the radical attacks: the reacting one; the added atom: Ge)", "what_changes": "the atom's end groups", "here": "H(OH)₂"}], "method": {"slab": "The slab was cut from the bulk crystal, with 3 bilayers and an H-capped back. The lowest bilayer and its H are held. For this record DFT relaxed all but the 27 held atoms of the slab's 77 (GeSi₅₄H₂₀O₂), in a periodic cell of 11.53 by 11.53 Å at 120° (1.15 nm²) that is 27.5 Å high. The cell's sides and the held atoms' places were set beforehand, with our DFT code, another plane-wave PAW code.", "dft": "Plane-wave PAW DFT in VASP 6.6.1, with a cutoff of 500 eV, a 2×2 mesh of k-points shifted from Γ by 0.5 and 0.5 of a step, Gaussian smearing of 0.01 eV and a dipole correction. Each gas is one molecule in a box, at the same cutoff. The PAW datasets are VASP's Ge_d, H_GW, O_GW_new and Si, whose projectors are applied in real space on slabs. Structures were converged on r²SCAN+rVV10's own forces, to 0.03 eV/Å unless a doubt says otherwise, by our optimiser, in which a learned potential only chooses the next point. A few later relaxations took BFGS steps instead. Each energy is then a single point from a fresh start, with its total moment held at a whole number. Where a closed shell on a slab had orbitals that polarise easily, or a narrow gap, a start with opposed moments was tried too, and a triplet if that won, if the gap was narrow or, in r²SCAN+rVV10, if one atom had filled and empty levels close together. A molecule with a small gap was tried at other total moments. Other methods began from r²SCAN+rVV10's moments, and on a slab kept an open shell's total. The lowest state is given, and that search can miss a lower one. The values in HSE06-D3(BJ), rev-vdW-DF2 and RPBE are such single points on r²SCAN+rVV10's structures, and not those methods' own minima or saddles. RPBE has no dispersion term, so can put a state that dispersion binds, as it does a large adsorbed molecule, far too high. Short launches in RPBE start each run, seed its spins, and print the charges of r²SCAN+rVV10's orbitals, which they then hold still. Their energies and forces, of which VASP can warn, aren't used. HSE06's exact exchange is on VASP's coarser grid (PRECFOCK = Fast), which by an estimate puts about 1% of such cases off by 0.02 to 0.05 eV, or over 10% of a small value.", "search": "Paths were searched with the potential PET-MAD (PET-MAD-S 1.6, learned from r²SCAN without spin), with D3(BJ) added. From 1 choice of reacting atoms it relaxed 80 poses with the bonds half made, tried to climb from 4 of them to saddles, and drove the bonds from 10 other starts, and found 4 paths, repeats included. The lowest paths, if any, were then tried in DFT. A lower path, or another reaction altogether, may exist. Any barrier between the gas and the path's start wasn't searched for in DFT. Beside those counts, a second search from 23 new starts, with another learned potential, offered DFT one further path. Paths that begin after some other reaction were refused. The lowest product was also sought by a second search, from new starts. The searches for paths gave DFT none of this step. In a further try DFT led the etchant to the bond along 5 open lines, which PET-MAD had helped to choose. On a line, one of the etchant's atoms was held near points 0.2 Å apart while the rest relaxed roughly, and was then let go. Saddles were sought freely from the humps of any line that ended as asked. Of 5 starts, 3 gave the step's new bonds with no other change, and 2 took the etchant to another atom or bond. The path that is given came from that try.", "clusters": "A value “on a cluster” is the slab's in HSE06-D3(BJ), plus the named method's less HSE06-D3(BJ)'s on H13GeO2Si4, which is cut from each structure around the reacting atoms, with H on its 9 cut bonds. A gas is its own cluster. Those runs are PySCF's, all-electron and scalar-relativistic (X2C), with density fitting and no counterpoise correction. The functionals are in x2c-TZVPPall with added diffuse functions, and the VV10 and rVV10 terms are evaluated on densities that were converged without them. CCSD(T) is on restricted Hartree–Fock orbitals in x2c-TZVPPall, with a frozen core, and without the empty natural orbitals that MP2 and HSE06 hardly fill. MP2 adds those orbitals and the step to x2c-QZVPPall with diffuse functions, without extrapolating. Whatever the cluster leaves out, such as most of a molecule's binding by dispersion, stays the hybrid's. As a test of the cut, the change from r²SCAN+rVV10 to HSE06-D3(BJ) in the reaction energy differs by 0.01 eV between cluster and slab, or 1% of that value. In six steps of deposition, ωB97M-V's values on a cluster lay a mean 0.07 eV (6%) from its values on the whole slab in our DFT code, mostly binding more, and 0.19 eV (25%) for one adsorption.", "zero_point_terms": "They are harmonic, from the vibrations of 11 atoms at and around the reacting bonds, with all the others held. DFT's are from central differences of 0.03 Å, which soften the turning of an X–H, so that a free H₂'s or HF's reads up to about 200i cm⁻¹. "}, "known_errors": ["For five abstractions of H from silanes and germane by H or Br atoms in the gas, whose measured activation energies are 0.03 to 0.22 eV, r²SCAN+rVV10 and HSE06-D3(BJ) gave no barrier, and CCSD(T) on r²SCAN+rVV10's paths was 67% too low, so all missed our mark. The highest step of one atom's removal didn't predict the measured activation energies of eight whole etches of Si and SiO₂, and missed our mark. Three of those, all by halogens or their atoms, had a stage for which no path to a stable product was found, and the other five were off by 0.8 eV on average (about 80%). These checks, and any counts of repeated searches, are from calculations in our DFT code, another code. The quickest 26 of 28 steps that were searched afresh in both codes had the same sort of outcome, though in one a search found only a part of the path. Their r²SCAN+rVV10 barriers and other energies differed by a mean 0.018 eV (under 2%), and by at most 0.05 eV but for two reaction energies (0.13 and 0.28 eV), whose searches probably found different products. The other 2 weren't compared.", "In a random 44 steps with a whole barrier, a harder search from another seed moved that by a mean 0.04 eV (3%), and lowered no highest saddle by over 0.05 eV, but in two it found only a barrier 0.3 or 0.5 eV (5 or 48%) higher. Of eight with a partial or stray path, it lowered one by 1.05 eV (75% of those barriers' mean). Of 11 with no barrier, it gave a saddle in one. ", "Energies are electronic ones, extrapolated to no smearing, with no zero-point, thermal or entropy terms and no spin–orbit coupling. They hold for this slab and coverage, and the slab's size wasn't varied for this case."], "doubts": ["Semilocal DFT spreads an unpaired electron too widely, which usually lowers a radical's barriers, and can remove them."], "reacting_bonds": {"mechanism_searched": "The radical binds to the reacting Ge atom, and the bond parts. An attack on the bond's other atom is another step.", "site_and_mechanism": "directly", "bonds_to_form": ["Ge72–H78"], "bonds_to_break": ["Ge72–Si46"]}, "outcome": "No barrier was found along this path. DFT followed it to the reacted state. It starts 0.07 eV below the reactants apart, with the gas's nearest atom 2.5 Å from one of the surface's. The etchant was led in along one line, and was let go 1.6 Å from the atom at which it was aimed. From any point to a later one the energy rose by no more than 0.04 eV. The step's largest rise is from the path's end to the products apart. A free etchant may well be drawn to another atom first. From the lowest adsorbed product found, which lies off the path, the desorption needs 0.36 eV in r²SCAN+rVV10, which is more than any rise on the path.", "values": [{"quantity": "barrier from the path's start to its end", "definition": "No saddle was found, in r²SCAN+rVV10. The other methods didn't test that.", "eV": {"r²SCAN+rVV10": 0.0}}, {"quantity": "largest rise"}, {"quantity": "reaction energy", "definition": "The energy of the products apart less that of the reactants apart. It's negative where the step releases energy. The surface after was relaxed from this path's end, and may not be in its lowest form.", "eV": {"r²SCAN+rVV10": -0.73, "CCSD(T) on a cluster": -0.71, "HSE06-D3(BJ)": -0.6, "rev-vdW-DF2": -0.8, "RPBE": -1.22, "ωB97M-V on a cluster": -0.68}, "agreement": "The slab's 3 methods with dispersion agree on the sign, and span 0.20 eV, or 27% of r²SCAN+rVV10's value. RPBE, without dispersion, has the same sign as r²SCAN+rVV10.", "zero_point_term_to_add_eV": {"r²SCAN+rVV10": 0.18}}, {"quantity": "reaction energy before anything leaves", "definition": "The energy of the path's end less that of the reactants apart. In r²SCAN+rVV10 the path's end lies 0.12 eV above the lowest adsorbed product found.", "eV": {"r²SCAN+rVV10": -0.97, "CCSD(T) on a cluster": -0.96, "HSE06-D3(BJ)": -0.91, "rev-vdW-DF2": -1.04, "RPBE": -1.14, "ωB97M-V on a cluster": -0.94}, "agreement": "The slab's 3 methods with dispersion agree on the sign, and span 0.13 eV, or 13% of r²SCAN+rVV10's value. RPBE, without dispersion, has the same sign as r²SCAN+rVV10.", "zero_point_term_to_add_eV": {"r²SCAN+rVV10": 0.18}}, {"quantity": "desorption energy of what leaves", "definition": "The energy of the products apart less that of the path's end. It includes the surface's relaxation afterwards, and no barrier to it was searched for. In r²SCAN+rVV10 the path's end lies 0.12 eV above the lowest adsorbed product found.", "eV": {"r²SCAN+rVV10": 0.23, "CCSD(T) on a cluster": 0.25, "HSE06-D3(BJ)": 0.31, "rev-vdW-DF2": 0.24, "RPBE": -0.08, "ωB97M-V on a cluster": 0.26}, "agreement": "The slab's 3 methods with dispersion agree on the sign, and span 0.08 eV, or 35% of r²SCAN+rVV10's value. RPBE, without dispersion, has the opposite sign to r²SCAN+rVV10.", "zero_point_term_to_add_eV": {"r²SCAN+rVV10": 0.0}}, {"quantity": "reaction energy to the lowest adsorbed product found", "definition": "The energy of a lower form of the path's end less that of the reactants apart. DFT had met it in this case's searches, and relaxed it again, but no path to it is given. The atoms that are to leave lie up to 2.9 Å from their places at the path's end, and the others up to 0.1 Å. No bond's length differs by over 15%. r²SCAN+rVV10 chose this adsorbed product, and in RPBE the path's end lies below it.", "eV": {"r²SCAN+rVV10": -1.09, "HSE06-D3(BJ)": -1.02, "rev-vdW-DF2": -1.15, "RPBE": -1.06}, "agreement": "The slab's 3 methods with dispersion agree on the sign, and span 0.13 eV, or 12% of r²SCAN+rVV10's value. RPBE, without dispersion, has the same sign as r²SCAN+rVV10.", "zero_point_term_to_add_eV": {"r²SCAN+rVV10": 0.2}}, {"quantity": "desorption energy from the lowest adsorbed product found", "definition": "The energy of the products apart less that of this adsorbed product. It includes the surface's relaxation afterwards, and no barrier to it was searched for. It ends at the path's own surface after the step. r²SCAN+rVV10 chose this adsorbed product, and in RPBE the path's end lies below it.", "eV": {"r²SCAN+rVV10": 0.36, "HSE06-D3(BJ)": 0.42, "rev-vdW-DF2": 0.36, "RPBE": -0.16}, "agreement": "The slab's 3 methods with dispersion agree on the sign, and span 0.06 eV, or 17% of r²SCAN+rVV10's value. RPBE, without dispersion, has the opposite sign to r²SCAN+rVV10.", "zero_point_term_to_add_eV": {"r²SCAN+rVV10": -0.02}}], "notes": ["A separate search over sites and conformers found no product of this equation alone that lies more than 0.05 eV below this path's."], "states": {"about": "All of these are r²SCAN+rVV10's, unless a key names another method. An atom's number is its place in the cell, and a bonded neighbour is any atom within about 1.3 times the sum of the covalent radii, which at a saddle can be a mere contact. Energies count from the surface before the step, with any arriving gas far away. Stiff vibrations are the harmonic ones above 1300 cm⁻¹, of the atoms around the reacting bonds alone. An atom's moment is that within its Voronoi cell. A slab's gap and edges are those of the whole thin slab at its k-points, surface states and underside included, so they aren't the material's own. Those points omit Γ, so they can overstate even the slab's gap, and serve only to compare states. Where a molecule has no bound empty level, its LUMO is a state of its box. The dipole is the whole cell's, and is positive where its positive end is on top. Bader's charges are left out where their basins were doubtful, and on a slab with covalent bonds between like atoms, where their signs can mislead. Hirshfeld's are on another scale, and are usually several times smaller. ", "in_order": [{"state": "the surface before the step", "is": "a minimum", "lengths_Å": {"Ge72–Si46": 2.38}, "stiff_vibrations_per_cm": [2105, 3748, 3796], "bonded_neighbours_Å": {"Si46": "Si45 2.34, Si37 2.35, Si43 2.35, Ge72 2.38", "Ge72": "H73 1.53, O76 1.79, O74 1.79, Si46 2.38"}, "hirshfeld_charges_e": {"Si46": 0.01, "Ge72": 0.38}, "gap_eV": {"r²SCAN+rVV10": 1.43, "HSE06-D3(BJ)": 1.85}, "band_edges_from_the_vacuum_eV": {"r²SCAN+rVV10": {"highest_filled": -5.11, "lowest_empty": -3.68}, "HSE06-D3(BJ)": {"highest_filled": -5.38, "lowest_empty": -3.52}}, "dipole_e_Å": -0.03}, {"state": "the arriving gas", "is": "an atom of H", "bonded_neighbours_Å": {"H78": "none"}, "hirshfeld_charges_e": {"H78": 0.0}, "moments_muB": {"molecule": 1.0, "H78": 1.0}}, {"state": "the path's start", "is": "no minimum, but the outer end of the line along which the etchant was led", "energy_eV": -0.07, "lengths_Å": {"Ge72–H78": 3.22, "Ge72–Si46": 2.38}}, {"state": "the path's end", "is": "a minimum", "energy_eV": -0.97, "lengths_Å": {"Ge72–H78": 1.52, "Ge72–Si46": 3.97}, "stiff_vibrations_per_cm": [2152, 2170, 3755, 3811], "bonded_neighbours_Å": {"Si46": "Si37 2.32, Si45 2.32, Si43 2.33", "Ge72": "H73 1.52, H78 1.52, O74 1.78, O76 1.78", "H78": "Ge72 1.52"}, "hirshfeld_charges_e": {"Si46": 0.03, "Ge72": 0.46, "H78": -0.06}, "moments_muB": {"cell": 1.0, "Si46": 0.59}, "gap_eV": {"r²SCAN+rVV10": 1.12, "HSE06-D3(BJ)": 1.48}, "dipole_e_Å": 0.05}, {"state": "the surface after the step", "is": "a minimum", "bonded_neighbours_Å": {"Si46": "Si37 2.33, Si45 2.33, Si43 2.33"}, "hirshfeld_charges_e": {"Si46": 0.02}, "moments_muB": {"cell": 1.0, "Si46": 0.67}, "gap_eV": {"r²SCAN+rVV10": 1.1, "HSE06-D3(BJ)": 1.5}, "band_edges_from_the_vacuum_eV": {"r²SCAN+rVV10": {"highest_filled": -5.06, "lowest_empty": -3.96}, "HSE06-D3(BJ)": {"highest_filled": -5.3, "lowest_empty": -3.8}}, "dipole_e_Å": 0.0}, {"state": "the leaving gas", "is": "a molecule of GeH₄O₂", "lengths_Å": {"Ge72–H78": 1.52}, "stiff_vibrations_per_cm": [2166, 2181, 3811, 3812], "bonded_neighbours_Å": {"Ge72": "H73 1.52, H78 1.52, O74 1.78, O76 1.78", "H78": "Ge72 1.52"}, "hirshfeld_charges_e": {"Ge72": 0.47, "H78": -0.05}, "homo_lumo_gap_eV": {"r²SCAN+rVV10": 6.91, "HSE06-D3(BJ)": 7.63}}]}, "structures": {"about": "Positions in Å of the reacting groups and the atoms that hold them, with the vacuum along +z. The minima and saddles are r²SCAN+rVV10's. The slab is periodic in its plane, so two bonded atoms may be printed a cell apart.", "the path's start": "Si37 5.77 5.56 13.77; Si43 1.92 5.55 13.77; Si45 3.84 2.21 13.76; Si46 3.85 4.43 14.50; Ge72 3.83 4.39 16.88; H73 4.96 3.67 17.64; O74 3.82 6.13 17.32; H75 3.84 6.26 18.27; O76 2.37 3.61 17.56; H77 1.57 3.94 17.14; H78 6.58 5.55 18.08", "the path's end": "Si37 5.78 5.56 13.76; Si43 1.92 5.55 13.76; Si45 3.84 2.21 13.77; Si46 3.85 4.44 14.42; Ge72 4.32 4.48 18.36; H73 4.89 3.37 19.25; O74 3.85 5.92 19.30; H75 3.27 5.69 20.03; O76 2.87 3.73 17.66; H77 2.40 4.34 17.07; H78 5.26 5.05 17.30"}, "run_times": ["relaxations with the learned potential PET-MAD and D3(BJ) (77 atoms): 90 s on 8 vCPUs (AMD EPYC).", "search for the step's paths with the learned potential PET-MAD and D3(BJ), 2 runs (78 atoms): 610 to 866 s each on 16 vCPUs (AMD EPYC, Intel Xeon).", "starts for a second search with the learned potential PET-MAD and D3(BJ), 2 runs (78 atoms): 138 to 195 s each on 8 vCPUs (AMD EPYC, Intel Xeon).", "searches for saddles and their ends with a learned potential, and not DFT, 2 runs (78 atoms): 36 to 105 s each on one shared H100.", "single points on a second search's paths with the learned potential PET-MAD and D3(BJ), 2 runs (78 atoms): 47 to 85 s each on 4 vCPUs (AMD EPYC, Intel Xeon).", "search for the lowest product with the learned potential PET-MAD and D3(BJ), 2 runs (78 atoms): 94 to 407 s each on 16 vCPUs (AMD EPYC).", "first guesses at the step's saddles with the learned potential PET-MAD and D3(BJ) (78 atoms): 172 s on 16 vCPUs (AMD EPYC).", "relaxations with a learned potential, and not DFT (71 atoms): 4 s on one shared H100.", "checks of the proposed structures with the learned potential PET-MAD and D3(BJ) (78 atoms): 54 s on 8 vCPUs (AMD EPYC).", "search for open lines to the bond with the learned potential PET-MAD and D3(BJ) (78 atoms): 268 s on 16 vCPUs (Intel Xeon).", "single points of a molecule or a capped cluster in HSE06-D3(BJ), ωB97M-V, r²SCAN+rVV10, in a triple-zeta basis, in PySCF, 5 runs (1 to 20 atoms): 7 to 419 s each on 8 vCPUs (AMD EPYC, Intel Xeon).", "CCSD(T) of a molecule or a capped cluster in a triple-zeta basis, with MP2 in a quadruple-zeta one, in PySCF, 3 runs (13 to 20 atoms): 119 to 3,410 s each on 16 vCPUs (AMD EPYC, Intel Xeon).", "CCSD(T) of a molecule or a capped cluster in a triple-zeta basis, with MP2 in a quadruple-zeta one, in PySCF, 2 runs (1 to 7 atoms): 4 to 28 s each on 8 vCPUs (AMD EPYC, Intel Xeon)."]}